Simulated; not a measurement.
{"formula": "ZnCr2O4", "space_group": "Fd-3m", "property": "the elastic constants, and the bulk, shear and Young's moduli", "method": {"name": "small strains, starting from the crystal as relaxed in PBE+D3", "program": "our DFT code", "run_in": "PBE+D3", "as_run": ["Our DFT code strained the relaxed crystal, in PBE+D3."], "in_general": "The cell is strained slightly along each independent direction, its atoms are relaxed, and the elastic constants are read from the stresses, in the ground state's own method and magnetic order. The moduli are Hill's means for a dense polycrystal at 0 K. They say how a perfect crystal gives at first, and nothing of when it yields or breaks. Our DFT code, VASP or ABINIT gives the forces and stresses, and our own scripts fit the constants to them. Outside our DFT code they also relax the atoms, and they correct VASP's stress for its cutoff."}, "notes": ["Our DFT code strained the relaxed crystal, in PBE+D3."], "values": {"bulk_modulus_in_GPa": 186, "shear_modulus_in_GPa": 63, "Young's_modulus_in_GPa": 169}, "structure": {"origin_choice": 2, "cell": {"a": 8.33}, "sites": [["Zn", "8a", 0.125, 0.125, 0.125], ["Cr", "16d", 0.5, 0.5, 0.5], ["O", "32e", 0.2612, 0.2612, 0.2612]], "relaxed_in": "PBE+D3", "starting_structure": "a measured one from the Crystallography Open Database"}, "notes_on_the_results": {"notes": ["Elastic constants in GPa (atoms relaxed under strains of about 1%, averaged over magnetic domains): C₁₁ = 254, C₁₂ = 151, C₄₄ = 71.5.", "A polycrystal, by Hill's mean: bulk modulus 186 GPa, shear modulus 62.7 GPa, Young's modulus 169 GPa, Poisson's ratio 0.35."]}, "run_times": {"this_calculation": ["Our DFT code, PBE+D3 relaxation in a fixed cell for the elastic constants, 5 runs (28 atoms, 64 k-points, spin-polarised): from 37 s (3 steps) to 3.0 min (5 steps) on 16 vCPUs (Intel Xeon), summing to 8.4 min."]}}